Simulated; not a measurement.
{"material": "MgCu₂ on InAlP₂(001)", "family": "metallic compounds on III–V and II–VI semiconductors", "design": {"semiconductor": "InAlP2", "face": "(001)", "contact": "MgCu2"}, "name": "MgCu₂ on InAlP₂(001)", "semiconductor": "InAlP2", "semiconductor_face": "(001)", "contact": "MgCu2", "contact_structure": "relaxed from COD 1524810", "contact_space_group": "Fd-3m", "spin": "none, so any magnetic order is left out", "terminating_element": null, "segregated_element": null, "method": "Periodic cells of alternating semiconductor and contact, each with two interfaces and its own orientation of the contact, which takes the strain. The learned potential PET-MAD chose each cell's endings and arrangement. Our DFT code then relaxed all but the semiconductor's middle in r²SCAN (PAW, 480 eV). A barrier joins r²SCAN's Fermi level to the bulk's HSE06 band edges through the electrostatic potential in that middle, with spin–orbit coupling in the valence edge. It and the interface energy are means of the cell's two interfaces. The interface energy is against the bulk semiconductor and the strained contact, whose strain energy is the learned potential's, at the chemical potentials given, which are in the middle of any range that is left free, and against the pure element for any added atoms. That with no reservoir has each cell at the potentials that favour it least, of those that the two crystals allow with the difference between the two mixed elements held as given. A relaxation has settled once its forces are under 0.12 eV/Å and the next step promises under 0.03 eV, or once they are under 0.35 eV/Å and two steps have gained under 0.03 eV.", "check_against_measurements": {"summary": "This method failed its comparison with measurements on such contacts. Against 47 published barriers of cleanly laid contacts on III–V crystals, nearly all pure metals and two on an antimony-covered face, it was 0.30 eV off (root mean square), and 0.19 eV too low on average. The difference between two contacts on one crystal was 0.22 eV off, which is worse than the 0.17 eV of predicting none, though the difference between two semiconductors under one metal did beat that. These compounds, the ordered alloys and interface energies are unchecked. So these values are this method's, and aren't known to be a real contact's.", "properties": {}}, "notes": ["every interface is clean and at 0 K; the search lets the outer 3 to 4 Å of each crystal mix, which for a reactive metal can take up most or all of the contact, as that may be only 11 Å thick", "the search is short and can miss the lowest arrangement, and the barriers have no image lowering or band bending", "the k-mesh is shifted to leave out the zone's centre, so states at a band's very edge aren't sampled; a negative barrier means that the Fermi level lies in the band, and its size is rough", "VASP supplied the band edges' small steps from the k-mesh to the true extrema, and the spin–orbit shift", "the two mixed elements' chemical potentials differ as the energies of formation of InP and AlP do, or as nearly as the contact allows", "InAlP₂ is an ordered crystal, which stands for the alloy with equal parts"], "caution": "Some of these results are doubtful; see the notes after them.", "electron_barrier_eV": 0.88, "hole_barrier_eV": 1.35, "hse06_band_gap_eV": 2.23, "interface_energy_J_per_m2": 0.39, "interface_energy_with_no_reservoir_J_per_m2": 0.64, "values_are": "means over the cells", "cells_without_a_result": 0, "barrier_standard_error_eV": 0.1, "barrier_standard_error_is": "from the 0.14 eV by which such a contact's cells usually scatter", "chemical_potentials_against_the_elements_eV": {"In": -0.36, "Al": -1.1, "P": -0.36, "Mg": -0.19, "Cu": -0.1}, "cells": [{"contact_face": "(110)", "contact_strains_percent": [-0.1, -5.8], "area_angstrom2": 96.6, "formula": "Al24Cu58In24Mg31P54", "electron_barrier_eV": 0.87, "hole_barrier_eV": 1.36, "interface_energy_J_per_m2": 0.37, "rough_electron_barriers_at_the_semiconductors_upper_and_lower_faces_from_the_field_in_its_middle_eV": [0.98, 0.76], "k_mesh": [4, 2, 1], "largest_force_eV_per_angstrom": 0.115, "relaxation_settled": true, "thickest_mixed_layer_angstrom": 0.0, "contact_atoms": 89, "contact_atoms_over_3.6_angstrom_from_the_semiconductors": 54, "structure_from_the_learned_potential": {"lattice_angstrom": [[8.024, 0.0, 0.0], [0.0, 12.035, 0.0], [3.838, -5.994, 36.507]], "species": ["Mg", "Mg", "Mg", "Mg", "Mg", "Cu", "Mg", "Cu", "Cu", "Cu", "Cu", "Cu", "Cu", "Cu", "Cu", "Cu", "Cu", "Cu", "Mg", "Mg", "Mg", "Mg", "Mg", "Mg", "Cu", "Cu", "Cu", "Cu", "Cu", "Cu", "P", "P", "P", "P", "P", "P", "In", "In", "In", "In", "In", "In", "P", "P", "P", "P", "P", "P", "Al", "Al", "Al", "Al", "Al", "Al", "P", "P", "P", "P", "P", "P", "In", "In", "In", "In", "In", "In", "P", "P", "P", "P", "P", "P", "Al", "Al", "Al", "Al", "Al", "Al", "P", "P", "P", "P", "P", "P", "In", "In", "In", "In", "In", "In", "P", "P", "P", "P", "P", "P", "Al", "Al", "Al", "Al", "Al", "Al", "P", "P", "P", "P", "P", "P", "In", "In", "In", "In", "In", "In", "P", "P", "P", "P", "P", "P", "Al", "Al", "Al", "Al", "Al", "Al", "P", "P", "P", "P", "P", "P", "Mg", "Cu", "Cu", "Cu", "Cu", "Cu", "Mg", "Mg", "Mg", "Cu", "Mg", "Cu", "Cu", "Cu", "Cu", "Mg", "Mg", "Cu", "Cu", "Cu", "Cu", "Cu", "Cu", "Cu", "Cu", "Cu", "Cu", "Cu", "Cu", "Mg", "Mg", "Mg", "Mg", "Mg", "Mg", "Cu", "Cu", "Cu", "Cu", "Cu", "Cu", "Cu", "Cu", "Cu", "Cu", "Cu", "Cu", "Mg", "Mg", "Mg", "Mg", "Mg", "Mg", "Cu", "Cu", "Cu", "Cu", "Cu", "Cu"], "cartesian_positions_angstrom": [[2.323, 10.496, -15.302], [4.971, 9.492, -15.293], [7.71, 2.484, -15.29], [2.371, 1.491, -15.268], [7.668, 5.475, -15.239], [7.662, 9.993, -15.236], [4.966, 6.49, -15.235], [2.305, 5.982, -15.199], [6.344, 12.009, -15.219], [3.69, 3.996, -15.187], [0.934, 7.976, -15.176], [5.021, 1.978, -15.194], [0.476, 11.96, -13.961], [1.615, 3.945, -13.95], [3.013, 7.997, -13.945], [5.776, 3.965, -13.938], [6.848, 8.028, -13.909], [4.226, 0.025, -13.874], [6.314, 10.491, -12.93], [6.473, 1.478, -12.879], [0.974, 9.508, -12.826], [0.892, 6.519, -12.803], [3.692, 5.466, -12.788], [3.673, 2.512, -12.756], [3.61, 10.044, -12.725], [6.31, 5.996, -12.695], [1.103, 1.886, -12.688], [7.732, 3.97, -12.494], [4.848, 7.942, -12.382], [2.566, 0.059, -11.783], [0.288, 11.899, -11.648], [1.78, 4.118, -11.529], [5.653, 3.915, -11.517], [2.712, 8.002, -11.513], [6.942, 8.094, -11.494], [4.819, 12.004, -11.453], [1.958, 1.918, -9.952], [2.085, 10.169, -9.925], [6.073, 6.044, -9.924], [5.991, 10.05, -9.853], [5.895, 1.928, -9.774], [2.062, 6.076, -9.764], [8.001, 2.0, -8.343], [0.042, 10.046, -8.34], [4.104, 6.031, -8.293], [0.006, 6.02, -8.297], [4.012, 10.018, -8.254], [3.894, 2.029, -8.247], [8.026, 12.035, -7.011], [8.028, 8.053, -7.01], [8.03, 3.997, -7.008], [4.004, 12.04, -6.971], [4.021, 4.026, -6.974], [4.02, 8.028, -6.968], [6.024, 0.003, -5.71], [6.034, 4.009, -5.707], [6.034, 8.026, -5.703], [1.995, -0.002, -5.699], [2.006, 4.018, -5.708], [2.003, 8.018, -5.707], [6.018, 10.03, -4.14], [6.018, 2.006, -4.14], [6.018, 6.018, -4.14], [2.006, 10.03, -4.14], [2.006, 2.006, -4.14], [2.006, 6.018, -4.14], [0.0, 10.03, -2.588], [0.0, 2.006, -2.588], [0.0, 6.018, -2.588], [4.012, 10.03, -2.588], [4.012, 2.006, -2.588], [4.012, 6.018, -2.588], [0.0, 0.0, -1.294], [0.0, 4.012, -1.294], [0.0, 8.024, -1.294], [4.012, 12.035, -1.294], [4.012, 4.012, -1.294], [4.012, 8.024, -1.294], [6.018, 0.0, 0.0], [6.018, 4.012, 0.0], [6.018, 8.024, 0.0], [2.006, 0.0, 0.0], [2.006, 4.012, 0.0], [2.006, 8.024, 0.0], [6.018, 10.03, 1.552], [6.018, 2.006, 1.552], [6.018, 6.018, 1.552], [2.006, 10.03, 1.552], [2.006, 2.006, 1.552], [2.006, 6.018, 1.552], [0.0, 10.03, 3.104], [0.0, 2.006, 3.104], [0.0, 6.018, 3.104], [4.012, 10.03, 3.104], [4.012, 2.006, 3.104], [4.012, 6.018, 3.104], [0.0, 0.0, 4.398], [0.0, 4.012, 4.398], [0.0, 8.024, 4.398], [4.012, 12.035, 4.398], [4.012, 4.012, 4.398], [4.012, 8.024, 4.398], [6.007, -0.01, 5.674], [6.018, 4.014, 5.692], [6.018, 8.015, 5.695], [2.016, -0.011, 5.7], [2.009, 4.015, 5.704], [2.004, 8.012, 5.705], [6.01, 1.994, 7.215], [5.951, 10.031, 7.229], [2.08, 2.003, 7.246], [6.004, 6.015, 7.257], [1.996, 10.016, 7.259], [1.997, 6.015, 7.28], [0.02, 1.911, 8.716], [7.966, 10.061, 8.753], [4.015, 6.035, 8.825], [8.002, 5.98, 8.848], [3.989, 10.003, 8.838], [4.069, 2.023, 8.835], [0.051, 3.837, 10.025], [7.857, 8.103, 10.044], [0.034, 12.022, 10.118], [4.028, 12.027, 10.119], [4.102, 4.05, 10.146], [3.924, 8.006, 10.179], [2.063, 3.982, 11.368], [1.804, 8.046, 11.381], [6.053, -0.001, 11.428], [2.032, 0.013, 11.426], [6.16, 4.081, 11.495], [5.93, 7.892, 11.532], [0.401, 5.934, 11.954], [2.607, 2.035, 12.398], [1.576, 10.024, 12.423], [6.526, 1.988, 12.452], [5.728, 10.024, 12.449], [6.0, 5.975, 12.957], [7.542, 11.596, 13.683], [4.725, 0.451, 13.718], [7.579, 8.532, 13.713], [7.326, 4.027, 13.711], [4.762, 3.501, 13.761], [2.131, -0.001, 13.749], [4.986, 8.019, 13.755], [0.696, 2.016, 13.816], [3.563, 10.013, 13.822], [2.349, 7.517, 13.815], [2.056, 4.431, 13.892], [0.054, 6.055, 14.782], [4.298, 5.986, 14.899], [2.805, 1.994, 14.963], [1.483, 10.036, 14.968], [6.748, 1.991, 14.994], [5.557, 10.056, 14.993], [2.155, 6.012, 16.102], [4.788, 1.989, 16.272], [7.524, 10.034, 16.258], [0.826, 8.005, 16.17], [3.477, 4.014, 16.207], [6.156, -0.0, 16.261], [3.524, 8.528, 16.262], [6.136, 4.518, 16.244], [0.792, 0.499, 16.246], [6.211, 7.509, 16.231], [0.773, 3.485, 16.277], [3.488, 11.527, 16.261], [0.164, 6.001, 17.439], [2.785, 2.015, 17.52], [5.514, 10.032, 17.521], [4.137, 6.018, 17.477], [6.8, 2.0, 17.528], [1.5, 9.997, 17.51], [6.175, 6.02, 18.715], [0.779, 1.985, 18.775], [3.506, 10.029, 18.766], [4.835, 8.017, 18.747], [7.495, 4.013, 18.758], [2.14, -0.012, 18.765], [7.508, 8.524, 18.742], [2.132, 4.524, 18.734], [4.796, 0.501, 18.777], [2.172, 7.5, 18.734], [4.814, 3.494, 18.748], [7.512, 11.518, 18.768], [4.184, 6.011, 20.04], [6.785, 2.001, 20.053], [1.494, 10.012, 20.042], [0.149, 6.03, 20.034], [2.781, 1.992, 20.056], [5.521, 10.024, 20.044]]}, "structure_relaxed_in_r2scan": {"lattice_angstrom": [[8.024, 0.0, 0.0], [0.0, 12.035, 0.0], [3.834, -5.994, 36.494]], "species": ["Mg", "Mg", "Mg", "Mg", "Mg", "Cu", "Mg", "Cu", "Cu", "Cu", "Cu", "Cu", "Cu", "Cu", "Cu", "Cu", "Cu", "Cu", "Mg", "Mg", "Mg", "Mg", "Mg", "Mg", "Cu", "Cu", "Cu", "Cu", "Cu", "Cu", "P", "P", "P", "P", "P", "P", "In", "In", "In", "In", "In", "In", "P", "P", "P", "P", "P", "P", "Al", "Al", "Al", "Al", "Al", "Al", "P", "P", "P", "P", "P", "P", "In", "In", "In", "In", "In", "In", "P", "P", "P", "P", "P", "P", "Al", "Al", "Al", "Al", "Al", "Al", "P", "P", "P", "P", "P", "P", "In", "In", "In", "In", "In", "In", "P", "P", "P", "P", "P", "P", "Al", "Al", "Al", "Al", "Al", "Al", "P", "P", "P", "P", "P", "P", "In", "In", "In", "In", "In", "In", "P", "P", "P", "P", "P", "P", "Al", "Al", "Al", "Al", "Al", "Al", "P", "P", "P", "P", "P", "P", "Mg", "Cu", "Cu", "Cu", "Cu", "Cu", "Mg", "Mg", "Mg", "Cu", "Mg", "Cu", "Cu", "Cu", "Cu", "Mg", "Mg", "Cu", "Cu", "Cu", "Cu", "Cu", "Cu", "Cu", "Cu", "Cu", "Cu", "Cu", "Cu", "Mg", "Mg", "Mg", "Mg", "Mg", "Mg", "Cu", "Cu", "Cu", "Cu", "Cu", "Cu", "Cu", "Cu", "Cu", "Cu", "Cu", "Cu", "Mg", "Mg", "Mg", "Mg", "Mg", "Mg", "Cu", "Cu", "Cu", "Cu", "Cu", "Cu"], "cartesian_positions_angstrom": [[2.313, 10.502, -15.29], [4.961, 9.477, -15.288], [7.702, 2.487, -15.292], [2.357, 1.484, -15.258], [7.659, 5.48, -15.238], [7.653, 9.996, -15.229], [4.959, 6.489, -15.23], [2.295, 5.982, -15.198], [6.346, 12.016, -15.225], [3.666, 3.984, -15.179], [0.938, 7.988, -15.155], [5.011, 1.983, -15.209], [0.459, 11.959, -13.939], [1.6, 3.944, -13.933], [2.995, 7.996, -13.91], [5.752, 3.976, -13.937], [6.858, 8.018, -13.911], [4.243, 0.032, -13.861], [6.282, 10.467, -12.926], [6.43, 1.506, -12.887], [0.964, 9.532, -12.779], [0.889, 6.509, -12.79], [3.678, 5.469, -12.783], [3.63, 2.489, -12.737], [3.584, 10.062, -12.733], [6.29, 6.003, -12.673], [1.048, 1.892, -12.667], [7.704, 3.972, -12.477], [4.865, 7.993, -12.383], [2.444, 0.026, -11.795], [0.121, 11.952, -11.655], [1.744, 4.109, -11.535], [5.61, 3.93, -11.542], [2.744, 8.005, -11.508], [6.992, 8.038, -11.521], [4.706, 11.994, -11.496], [2.012, 1.898, -9.954], [2.123, 10.177, -9.925], [6.059, 6.032, -9.919], [6.017, 10.06, -9.9], [5.941, 1.898, -9.83], [2.059, 6.064, -9.792], [8.029, 1.993, -8.352], [0.057, 10.034, -8.359], [4.085, 6.024, -8.289], [0.01, 6.014, -8.302], [4.047, 10.017, -8.264], [3.95, 2.026, -8.26], [8.039, 12.028, -7.026], [8.029, 8.047, -7.019], [8.041, 3.988, -7.014], [4.022, 12.04, -6.982], [4.034, 4.015, -6.977], [4.025, 8.027, -6.975], [6.038, 0.002, -5.701], [6.042, 4.01, -5.695], [6.036, 8.026, -5.694], [2.007, -0.002, -5.697], [2.014, 4.016, -5.7], [2.005, 8.02, -5.702], [6.018, 10.03, -4.14], [6.018, 2.006, -4.14], [6.018, 6.018, -4.14], [2.006, 10.03, -4.14], [2.006, 2.006, -4.14], [2.006, 6.018, -4.14], [0.0, 10.03, -2.588], [0.0, 2.006, -2.588], [0.0, 6.018, -2.588], [4.012, 10.03, -2.588], [4.012, 2.006, -2.588], [4.012, 6.018, -2.588], [0.0, 0.0, -1.294], [0.0, 4.012, -1.294], [0.0, 8.024, -1.294], [4.012, 12.035, -1.294], [4.012, 4.012, -1.294], [4.012, 8.024, -1.294], [6.018, 0.0, 0.0], [6.018, 4.012, 0.0], [6.018, 8.024, 0.0], [2.006, 0.0, 0.0], [2.006, 4.012, 0.0], [2.006, 8.024, 0.0], [6.018, 10.03, 1.552], [6.018, 2.006, 1.552], [6.018, 6.018, 1.552], [2.006, 10.03, 1.552], [2.006, 2.006, 1.552], [2.006, 6.018, 1.552], [0.0, 10.03, 3.104], [0.0, 2.006, 3.104], [0.0, 6.018, 3.104], [4.012, 10.03, 3.104], [4.012, 2.006, 3.104], [4.012, 6.018, 3.104], [0.0, 0.0, 4.398], [0.0, 4.012, 4.398], [0.0, 8.024, 4.398], [4.012, 12.035, 4.398], [4.012, 4.012, 4.398], [4.012, 8.024, 4.398], [6.01, -0.005, 5.673], [6.019, 4.018, 5.689], [6.019, 8.015, 5.689], [2.016, -0.007, 5.701], [2.009, 4.017, 5.704], [2.004, 8.014, 5.703], [6.015, 1.998, 7.215], [5.962, 10.03, 7.222], [2.088, 2.006, 7.251], [6.015, 6.017, 7.255], [2.006, 10.017, 7.261], [1.998, 6.016, 7.281], [0.024, 1.921, 8.716], [7.97, 10.062, 8.747], [4.022, 6.04, 8.808], [8.005, 5.985, 8.842], [4.003, 10.009, 8.828], [4.08, 2.028, 8.833], [0.055, 3.844, 10.03], [7.872, 8.106, 10.041], [0.039, 12.024, 10.109], [4.043, 12.028, 10.106], [4.114, 4.065, 10.135], [3.946, 8.008, 10.164], [2.076, 3.997, 11.354], [1.831, 8.05, 11.363], [6.064, -0.001, 11.441], [2.043, 0.007, 11.411], [6.155, 4.074, 11.503], [5.949, 7.915, 11.531], [0.426, 5.944, 11.974], [2.537, 2.042, 12.396], [1.62, 10.019, 12.416], [6.542, 1.99, 12.459], [5.704, 10.033, 12.462], [6.007, 5.981, 12.962], [7.526, 11.606, 13.73], [4.723, 0.451, 13.742], [7.58, 8.514, 13.735], [7.319, 4.033, 13.744], [4.747, 3.518, 13.768], [2.116, 0.001, 13.752], [4.98, 8.018, 13.772], [0.671, 2.017, 13.859], [3.564, 10.019, 13.861], [2.349, 7.515, 13.807], [2.043, 4.427, 13.886], [0.063, 6.058, 14.774], [4.3, 5.983, 14.895], [2.811, 1.991, 14.959], [1.452, 10.042, 14.967], [6.704, 1.997, 14.996], [5.581, 10.047, 14.992], [2.155, 6.013, 16.117], [4.781, 1.992, 16.301], [7.511, 10.028, 16.293], [0.824, 8.0, 16.188], [3.468, 4.018, 16.215], [6.147, -0.002, 16.28], [3.514, 8.507, 16.273], [6.133, 4.521, 16.264], [0.788, 0.506, 16.271], [6.208, 7.497, 16.251], [0.777, 3.501, 16.297], [3.479, 11.531, 16.279], [0.161, 5.993, 17.446], [2.769, 2.024, 17.52], [5.484, 10.03, 17.519], [4.139, 6.012, 17.493], [6.816, 2.003, 17.522], [1.502, 9.981, 17.511], [6.175, 6.02, 18.718], [0.775, 1.978, 18.78], [3.491, 10.03, 18.765], [4.829, 8.014, 18.734], [7.492, 4.011, 18.759], [2.132, -0.014, 18.74], [7.495, 8.515, 18.744], [2.132, 4.528, 18.735], [4.789, 0.516, 18.771], [2.168, 7.49, 18.732], [4.815, 3.505, 18.741], [7.504, 11.519, 18.764], [4.184, 6.004, 20.043], [6.779, 1.993, 20.06], [1.471, 10.017, 20.032], [0.134, 6.03, 20.046], [2.789, 1.993, 20.044], [5.506, 10.035, 20.036]]}}, {"contact_face": "(111)", "contact_strains_percent": [-2.1, -5.8], "area_angstrom2": 96.6, "formula": "Al24Cu66In24Mg40P54", "electron_barrier_eV": 0.89, "hole_barrier_eV": 1.34, "interface_energy_J_per_m2": 0.4, "rough_electron_barriers_at_the_semiconductors_upper_and_lower_faces_from_the_field_in_its_middle_eV": [0.83, 0.95], "k_mesh": [4, 2, 1], "largest_force_eV_per_angstrom": 0.027, "relaxation_settled": true, "thickest_mixed_layer_angstrom": 0.0, "contact_atoms": 106, "contact_atoms_over_3.6_angstrom_from_the_semiconductors": 75, "structure_from_the_learned_potential": {"lattice_angstrom": [[-8.024, 0.0, 0.0], [-4.012, -12.035, 0.0], [5.159, 4.751, 39.114]], "species": ["Cu", "Cu", "Cu", "Cu", "Cu", "Cu", "Cu", "Cu", "Cu", "Cu", "Cu", "Cu", "Cu", "Cu", "Cu", "Mg", "Mg", "Mg", "Mg", "Mg", "Cu", "Cu", "Cu", "Cu", "Cu", "Mg", "Mg", "Mg", "Mg", "Mg", "P", "P", "P", "P", "P", "P", "In", "In", "In", "In", "In", "In", "P", "P", "P", "P", "P", "P", "Al", "Al", "Al", "Al", "Al", "Al", "P", "P", "P", "P", "P", "P", "In", "In", "In", "In", "In", "In", "P", "P", "P", "P", "P", "P", "Al", "Al", "Al", "Al", "Al", "Al", "P", "P", "P", "P", "P", "P", "In", "In", "In", "In", "In", "In", "P", "P", "P", "P", "P", "P", "Al", "Al", "Al", "Al", "Al", "Al", "P", "P", "P", "P", "P", "P", "In", "In", "In", "In", "In", "In", "P", "P", "P", "P", "P", "P", "Al", "Al", "Al", "Al", "Al", "Al", "P", "P", "P", "P", "P", "P", "Cu", "Mg", "Mg", "Mg", "Mg", "Mg", "Cu", "Cu", "Cu", "Cu", "Cu", "Mg", "Mg", "Mg", "Mg", "Mg", "Cu", "Cu", "Cu", "Cu", "Cu", "Cu", "Cu", "Cu", "Cu", "Cu", "Cu", "Cu", "Cu", "Cu", "Cu", "Mg", "Mg", "Mg", "Mg", "Mg", "Cu", "Cu", "Cu", "Cu", "Cu", "Mg", "Mg", "Mg", "Mg", "Mg", "Cu", "Cu", "Cu", "Cu", "Cu", "Cu", "Cu", "Cu", "Cu", "Cu", "Cu", "Cu", "Cu", "Cu", "Cu", "Mg", "Mg", "Mg", "Mg", "Mg", "Cu", "Cu", "Cu", "Cu", "Cu", "Mg", "Mg", "Mg", "Mg", "Mg"], "cartesian_positions_angstrom": [[-5.326, -8.339, -15.459], [-5.327, -3.534, -15.458], [-7.332, -4.733, -15.464], [-7.334, -11.965, -15.463], [-11.345, -11.942, -15.452], [-7.33, -7.135, -15.444], [-1.312, -1.123, -15.435], [-9.335, -10.749, -15.422], [-9.331, -5.939, -15.383], [-7.326, -9.564, -15.367], [-7.328, -2.309, -15.356], [-3.322, -4.749, -15.341], [-3.323, -7.127, -15.306], [-3.317, -2.342, -15.312], [-3.319, -9.536, -15.299], [-9.284, -8.327, -13.991], [-5.372, -5.931, -14.008], [-1.261, -3.556, -13.989], [-5.305, -1.122, -13.995], [-5.311, -10.756, -13.995], [-6.662, -8.318, -13.407], [-6.67, -3.56, -13.408], [-2.649, -1.082, -13.367], [-10.668, -10.802, -13.344], [-2.596, -5.915, -13.214], [-3.97, -3.567, -12.778], [-3.968, -8.306, -12.767], [-7.962, -1.091, -12.765], [-7.958, -10.787, -12.735], [-7.954, -5.965, -12.386], [-9.93, -12.0, -11.525], [-1.843, -4.153, -11.515], [-9.846, -7.876, -11.501], [-5.935, -12.028, -11.507], [-6.033, -4.06, -11.37], [-6.043, -7.974, -11.341], [-2.027, -2.049, -9.946], [-10.042, -9.96, -9.936], [-6.038, -1.996, -9.869], [-6.032, -10.019, -9.838], [-2.031, -6.01, -9.765], [-5.985, -6.01, -9.739], [-4.007, -2.0, -8.34], [-8.058, -1.994, -8.331], [-3.995, -10.024, -8.328], [-8.057, -10.032, -8.313], [-8.023, -6.008, -8.234], [-4.0, -6.01, -8.211], [0.0, 0.003, -7.013], [-4.013, 0.002, -7.011], [-8.02, -3.983, -6.988], [-8.018, -8.035, -6.986], [-4.005, -3.97, -6.974], [-4.003, -8.048, -6.971], [-10.02, -8.032, -5.692], [-1.999, -4.0, -5.694], [-6.012, -8.032, -5.696], [-6.014, -4.002, -5.697], [-10.03, -12.044, -5.712], [-6.017, -12.03, -5.714], [-10.03, -10.03, -4.14], [-2.006, -6.018, -4.14], [-6.018, -10.03, -4.14], [-6.018, -6.018, -4.14], [-6.018, -2.006, -4.14], [-2.006, -2.006, -4.14], [-8.024, -10.03, -2.588], [-8.024, -6.018, -2.588], [-4.012, -10.03, -2.588], [-4.012, -6.018, -2.588], [-4.012, -2.006, -2.588], [-8.024, -2.006, -2.588], [-8.024, -8.024, -1.294], [-8.024, -4.012, -1.294], [-4.012, -8.024, -1.294], [-4.012, -4.012, -1.294], [-8.024, -12.035, -1.294], [0.0, 0.0, -1.294], [-10.03, -8.024, 0.0], [-2.006, -4.012, 0.0], [-6.018, -8.024, 0.0], [-6.018, -4.012, 0.0], [-10.03, -12.035, 0.0], [-6.018, -12.035, 0.0], [-10.03, -10.03, 1.552], [-2.006, -6.018, 1.552], [-6.018, -10.03, 1.552], [-6.018, -6.018, 1.552], [-6.018, -2.006, 1.552], [-2.006, -2.006, 1.552], [-8.024, -10.03, 3.104], [-8.024, -6.018, 3.104], [-4.012, -10.03, 3.104], [-4.012, -6.018, 3.104], [-4.012, -2.006, 3.104], [-8.024, -2.006, 3.104], [-8.024, -8.024, 4.398], [-8.024, -4.012, 4.398], [-4.012, -8.024, 4.398], [-4.012, -4.012, 4.398], [-8.024, -12.035, 4.398], [0.0, 0.0, 4.398], [-10.025, -8.022, 5.688], [-2.003, -4.01, 5.704], [-6.021, -8.062, 5.68], [-6.021, -4.0, 5.688], [-10.029, -12.03, 5.715], [-6.016, -12.058, 5.718], [-6.048, -6.037, 7.169], [-10.018, -6.021, 7.235], [-10.016, -10.009, 7.25], [-6.034, -2.006, 7.254], [-6.011, -10.048, 7.258], [-2.01, -2.023, 7.278], [-4.054, -6.051, 8.716], [-7.998, -6.04, 8.774], [-3.995, -9.958, 8.816], [-8.014, -10.088, 8.828], [-4.032, -2.091, 8.85], [-8.021, -1.965, 8.863], [-7.996, -8.058, 10.082], [-8.023, -4.024, 10.082], [-4.139, -4.151, 10.092], [-3.985, -11.927, 10.119], [-4.028, -7.942, 10.118], [-4.083, -0.087, 10.121], [-2.055, -4.352, 11.362], [-9.978, -7.865, 11.413], [-6.028, -11.939, 11.454], [-6.041, -7.918, 11.55], [-10.048, -12.002, 11.548], [-6.104, -4.221, 11.555], [-2.157, -2.12, 11.548], [-8.173, -6.044, 12.602], [-8.143, -10.667, 12.843], [-8.065, -1.219, 12.964], [-4.049, -8.456, 13.049], [-4.116, -3.53, 13.046], [-5.561, -6.035, 13.104], [-5.482, -10.822, 13.373], [-5.447, -1.161, 13.392], [-1.46, -3.59, 13.428], [-9.469, -8.39, 13.478], [-2.752, -5.99, 14.004], [-6.816, -3.648, 14.04], [-10.772, -10.846, 14.06], [-6.793, -8.369, 14.057], [-2.772, -1.136, 14.058], [-4.776, -4.82, 15.35], [-4.769, -7.185, 15.36], [-6.786, -6.007, 15.395], [-4.774, -9.613, 15.388], [-4.784, -2.398, 15.401], [-8.79, -2.389, 15.424], [-8.786, -9.621, 15.437], [-8.791, -4.809, 15.449], [-6.784, -10.809, 15.47], [-6.781, -1.193, 15.482], [-4.769, -12.008, 15.481], [-8.781, -12.032, 15.5], [-8.788, -7.201, 15.493], [-2.772, -3.606, 15.521], [-10.792, -8.408, 15.527], [-6.784, -8.406, 17.002], [-2.783, -6.004, 17.0], [-6.788, -3.601, 16.996], [-2.776, -1.193, 17.016], [-10.798, -10.814, 17.026], [-8.141, -1.203, 17.527], [-8.14, -10.8, 17.526], [-4.155, -8.406, 17.503], [-8.124, -5.989, 17.518], [-4.16, -3.601, 17.499], [-5.471, -10.815, 18.057], [-9.482, -8.405, 18.064], [-5.474, -6.002, 18.048], [-1.459, -3.6, 18.059], [-5.474, -1.195, 18.064], [-1.469, -1.189, 19.576], [-9.49, -10.815, 19.59], [-5.48, -8.407, 19.574], [-9.488, -5.999, 19.573], [-5.479, -3.596, 19.587], [-7.483, -2.392, 19.602], [-7.487, -12.02, 19.574], [-3.473, -9.611, 19.584], [-7.483, -7.204, 19.584], [-3.475, -4.797, 19.562], [-11.496, -12.018, 19.593], [-7.485, -9.612, 19.582], [-3.474, -7.203, 19.575], [-7.481, -4.795, 19.594], [-3.477, -2.394, 19.569], [-5.487, -10.816, 21.097], [-9.497, -8.409, 21.101], [-5.484, -5.998, 21.101], [-1.476, -3.594, 21.098], [-5.481, -1.189, 21.11], [-6.8, -3.596, 21.678], [-2.832, -1.193, 21.627], [-10.819, -10.808, 21.667], [-6.824, -8.428, 21.639], [-2.818, -5.977, 21.632], [-8.172, -1.188, 22.141], [-8.184, -10.815, 22.164], [-4.168, -8.411, 22.148], [-8.177, -5.997, 22.148], [-4.172, -3.595, 22.168]]}, "structure_relaxed_in_r2scan": {"lattice_angstrom": [[-8.024, 0.0, 0.0], [-4.012, -12.035, 0.0], [5.12, 4.761, 39.193]], "species": ["Cu", "Cu", "Cu", "Cu", "Cu", "Cu", "Cu", "Cu", "Cu", "Cu", "Cu", "Cu", "Cu", "Cu", "Cu", "Mg", "Mg", "Mg", "Mg", "Mg", "Cu", "Cu", "Cu", "Cu", "Cu", "Mg", "Mg", "Mg", "Mg", "Mg", "P", "P", "P", "P", "P", "P", "In", "In", "In", "In", "In", "In", "P", "P", "P", "P", "P", "P", "Al", "Al", "Al", "Al", "Al", "Al", "P", "P", "P", "P", "P", "P", "In", "In", "In", "In", "In", "In", "P", "P", "P", "P", "P", "P", "Al", "Al", "Al", "Al", "Al", "Al", "P", "P", "P", "P", "P", "P", "In", "In", "In", "In", "In", "In", "P", "P", "P", "P", "P", "P", "Al", "Al", "Al", "Al", "Al", "Al", "P", "P", "P", "P", "P", "P", "In", "In", "In", "In", "In", "In", "P", "P", "P", "P", "P", "P", "Al", "Al", "Al", "Al", "Al", "Al", "P", "P", "P", "P", "P", "P", "Cu", "Mg", "Mg", "Mg", "Mg", "Mg", "Cu", "Cu", "Cu", "Cu", "Cu", "Mg", "Mg", "Mg", "Mg", "Mg", "Cu", "Cu", "Cu", "Cu", "Cu", "Cu", "Cu", "Cu", "Cu", "Cu", "Cu", "Cu", "Cu", "Cu", "Cu", "Mg", "Mg", "Mg", "Mg", "Mg", "Cu", "Cu", "Cu", "Cu", "Cu", "Mg", "Mg", "Mg", "Mg", "Mg", "Cu", "Cu", "Cu", "Cu", "Cu", "Cu", "Cu", "Cu", "Cu", "Cu", "Cu", "Cu", "Cu", "Cu", "Cu", "Mg", "Mg", "Mg", "Mg", "Mg", "Cu", "Cu", "Cu", "Cu", "Cu", "Mg", "Mg", "Mg", "Mg", "Mg"], "cartesian_positions_angstrom": [[-5.324, -8.346, -15.483], [-5.326, -3.532, -15.492], [-7.336, -4.736, -15.485], [-7.33, -11.964, -15.494], [-11.342, -11.946, -15.482], [-7.329, -7.138, -15.465], [-1.305, -1.13, -15.459], [-9.33, -10.746, -15.455], [-9.328, -5.942, -15.411], [-7.328, -9.572, -15.366], [-7.326, -2.311, -15.353], [-3.324, -4.754, -15.358], [-3.323, -7.128, -15.328], [-3.316, -2.347, -15.338], [-3.318, -9.54, -15.305], [-9.29, -8.322, -13.987], [-5.376, -5.944, -14.01], [-1.266, -3.566, -13.991], [-5.309, -1.123, -13.993], [-5.315, -10.768, -13.985], [-6.657, -8.316, -13.414], [-6.666, -3.586, -13.414], [-2.658, -1.091, -13.39], [-10.672, -10.81, -13.361], [-2.604, -5.922, -13.214], [-3.977, -3.553, -12.774], [-3.972, -8.325, -12.762], [-7.961, -1.107, -12.745], [-7.96, -10.773, -12.709], [-7.95, -5.959, -12.376], [-9.933, -11.989, -11.524], [-1.846, -4.16, -11.524], [-9.842, -7.89, -11.503], [-5.941, -12.047, -11.516], [-6.033, -4.038, -11.362], [-6.044, -7.986, -11.34], [-2.026, -2.058, -9.943], [-10.04, -9.966, -9.926], [-6.036, -1.979, -9.864], [-6.03, -10.038, -9.844], [-2.029, -6.02, -9.778], [-5.98, -6.009, -9.756], [-4.006, -2.003, -8.329], [-8.057, -2.0, -8.321], [-3.999, -10.028, -8.32], [-8.051, -10.033, -8.303], [-8.021, -6.012, -8.239], [-3.998, -6.015, -8.219], [-0.004, -0.002, -7.011], [-4.014, 0.0, -7.009], [-8.022, -3.992, -6.989], [-8.019, -8.035, -6.986], [-4.008, -3.979, -6.977], [-4.007, -8.05, -6.974], [-10.024, -8.03, -5.684], [-2.002, -4.002, -5.685], [-6.016, -8.029, -5.686], [-6.017, -4.004, -5.688], [-10.033, -12.042, -5.702], [-6.02, -12.03, -5.7], [-10.03, -10.03, -4.14], [-2.006, -6.018, -4.14], [-6.018, -10.03, -4.14], [-6.018, -6.018, -4.14], [-6.018, -2.006, -4.14], [-2.006, -2.006, -4.14], [-8.024, -10.03, -2.588], [-8.024, -6.018, -2.588], [-4.012, -10.03, -2.588], [-4.012, -6.018, -2.588], [-4.012, -2.006, -2.588], [-8.024, -2.006, -2.588], [-8.024, -8.024, -1.294], [-8.024, -4.012, -1.294], [-4.012, -8.024, -1.294], [-4.012, -4.012, -1.294], [-8.024, -12.035, -1.294], [0.0, 0.0, -1.294], [-10.03, -8.024, 0.0], [-2.006, -4.012, 0.0], [-6.018, -8.024, 0.0], [-6.018, -4.012, 0.0], [-10.03, -12.035, 0.0], [-6.018, -12.035, 0.0], [-10.03, -10.03, 1.552], [-2.006, -6.018, 1.552], [-6.018, -10.03, 1.552], [-6.018, -6.018, 1.552], [-6.018, -2.006, 1.552], [-2.006, -2.006, 1.552], [-8.024, -10.03, 3.104], [-8.024, -6.018, 3.104], [-4.012, -10.03, 3.104], [-4.012, -6.018, 3.104], [-4.012, -2.006, 3.104], [-8.024, -2.006, 3.104], [-8.024, -8.024, 4.398], [-8.024, -4.012, 4.398], [-4.012, -8.024, 4.398], [-4.012, -4.012, 4.398], [-8.024, -12.035, 4.398], [0.0, 0.0, 4.398], [-10.025, -8.024, 5.685], [-2.002, -4.002, 5.7], [-6.017, -8.061, 5.676], [-6.017, -3.996, 5.682], [-10.027, -12.025, 5.704], [-6.014, -12.053, 5.71], [-6.028, -6.035, 7.17], [-10.0, -6.019, 7.23], [-10.0, -10.01, 7.253], [-6.014, -2.001, 7.249], [-5.995, -10.046, 7.259], [-1.991, -2.016, 7.284], [-4.03, -6.038, 8.707], [-7.982, -6.036, 8.75], [-3.98, -9.954, 8.81], [-7.996, -10.079, 8.814], [-4.015, -2.079, 8.84], [-7.994, -1.962, 8.844], [-7.98, -8.049, 10.068], [-7.99, -4.023, 10.058], [-4.109, -4.138, 10.084], [-3.951, -11.928, 10.106], [-4.01, -7.934, 10.102], [-4.054, -0.074, 10.114], [-2.01, -4.317, 11.338], [-9.953, -7.844, 11.397], [-5.986, -11.93, 11.44], [-6.025, -7.901, 11.527], [-10.014, -11.99, 11.538], [-6.077, -4.204, 11.535], [-2.184, -2.097, 11.574], [-8.203, -6.031, 12.605], [-8.14, -10.669, 12.842], [-8.074, -1.226, 12.966], [-4.061, -8.483, 13.031], [-4.114, -3.529, 13.043], [-5.571, -6.032, 13.082], [-5.491, -10.818, 13.374], [-5.458, -1.199, 13.362], [-1.477, -3.602, 13.44], [-9.494, -8.403, 13.468], [-2.787, -5.994, 13.986], [-6.818, -3.656, 14.021], [-10.781, -10.854, 14.035], [-6.797, -8.371, 14.033], [-2.792, -1.133, 14.053], [-4.792, -4.827, 15.366], [-4.784, -7.19, 15.358], [-6.802, -6.016, 15.408], [-4.786, -9.622, 15.413], [-4.794, -2.395, 15.41], [-8.802, -2.398, 15.442], [-8.798, -9.618, 15.44], [-8.8, -4.818, 15.45], [-6.802, -10.814, 15.465], [-6.795, -1.206, 15.481], [-4.783, -12.019, 15.486], [-8.798, -12.034, 15.492], [-8.798, -7.208, 15.48], [-2.786, -3.609, 15.525], [-10.807, -8.414, 15.535], [-6.798, -8.409, 16.999], [-2.791, -6.008, 17.008], [-6.802, -3.61, 16.995], [-2.791, -1.193, 17.025], [-10.808, -10.822, 17.028], [-8.146, -1.211, 17.546], [-8.153, -10.804, 17.535], [-4.165, -8.403, 17.514], [-8.137, -6.001, 17.54], [-4.173, -3.598, 17.504], [-5.492, -10.815, 18.059], [-9.496, -8.407, 18.077], [-5.489, -6.002, 18.055], [-1.477, -3.601, 18.062], [-5.488, -1.195, 18.073], [-1.484, -1.192, 19.586], [-9.504, -10.814, 19.617], [-5.496, -8.409, 19.587], [-9.504, -6.001, 19.595], [-5.495, -3.597, 19.608], [-7.502, -2.401, 19.641], [-7.502, -12.018, 19.6], [-3.491, -9.612, 19.611], [-7.502, -7.21, 19.623], [-3.489, -4.793, 19.58], [-11.511, -12.02, 19.621], [-7.502, -9.613, 19.611], [-3.492, -7.205, 19.604], [-7.501, -4.795, 19.626], [-3.491, -2.398, 19.6], [-5.51, -10.82, 21.132], [-9.512, -8.408, 21.147], [-5.503, -5.999, 21.136], [-1.498, -3.595, 21.142], [-5.501, -1.188, 21.147], [-6.819, -3.601, 21.726], [-2.847, -1.19, 21.654], [-10.842, -10.809, 21.701], [-6.837, -8.432, 21.679], [-2.837, -5.971, 21.658], [-8.202, -1.184, 22.182], [-8.208, -10.812, 22.214], [-4.195, -8.404, 22.192], [-8.204, -5.992, 22.196], [-4.196, -3.586, 22.22]]}}], "notes_on_the_results": {"notes": ["in cells 1 and 2 the two interfaces together are rich in the semiconductor's anions, as the search could choose among a face's endings and add atoms; a real contact with fewer to draw on could have another barrier", "the search could add or remove atoms at the chemical potentials given, as if from a reservoir, and the interface energy includes what that gained; had the two crystals been their only source, with pure elements left over or the alloy's proportions shifted, the same cells would give 0.64 J/m², or less if those elements reacted in turn", "along (001) this ordered alloy is a stack of pure planes, and the search tried only three of each face's four endings, so which parent compound's layer meets the contact, and a surplus of up to a plane, may come from that limit or from only a slight preference"]}, "run_times": ["structure search with the learned potential PET-MAD, 2 runs (191 to 208 atoms): 883 to 970 s each on 16 vCPUs (AMD EPYC).", "r²SCAN relaxation in our DFT code, 2 runs (191 to 208 atoms): 270 to 452 s each on 16 vCPUs (AMD EPYC, Intel Xeon).", "r²SCAN single point in our DFT code (191 atoms): 1,129 s on 16 vCPUs (AMD EPYC).", "r²SCAN single point in our DFT code (208 atoms): 248 s on 16 vCPUs (AMD EPYC)."]}